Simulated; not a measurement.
{"formula": "Fe2PdCl6", "space_group": "C2/c", "property": "relaxed structure and formation energy", "method": {"name": "r²SCAN+U+rVV10 (U = 2.5 eV on Fe)", "program": "dft", "known_error": "On oxides and halides with a U in our tests, it missed measured formation enthalpies by 0.03 eV per atom and volumes by 2% on average. Its competing phases and elements may have used any of our builds. Put on one zero, their energies agreed within 0.13 meV per atom in nine of ten, but about one magnetic run in fifty ended in another state."}, "notes": ["A learned potential took the relaxation's first steps, and DFT finished it. No distortion of lower symmetry was looked for, except any that an order of spins or orbitals brings, so the crystal may be unstable against one.", "The hull is built from a list of measured and predicted phases of these elements, in the same method. Most of those were relaxed by a learned potential and then loosely by DFT, which in a few left the potential's cell as it was.", "The energies of the metals with a U, and of O₂, F₂ and Cl₂, each have a shift that is fitted to measured formation enthalpies.", "A label such as Cl1 counts that element's sites, in the structure's order.", "The formation energy is relative to Fe's fitted energy, fcc Pd (ferromagnetic in r²SCAN+rVV10, unlike the real metal; the moments lower that metal by about 10 meV per Pd atom) and Cl₂'s fitted energy.", "Our list of phases has no other structure of this formula, so none was compared.", "Its gap is called direct or indirect in the zone of the magnetic cell, which is twice as large as the crystal's primitive cell and folds its bands.", "In our tests on five chlorides and bromides, the gap in r²SCAN with a U was up to 1.5 eV too narrow.", "r²SCAN+U+rVV10 can choose the wrong magnetic order, or give one to a crystal that really has none."], "caution": "Some of these results are doubtful; see the notes after them.", "values": {"formation_energy_eV_per_atom": -0.921, "energy_above_hull_meV_per_atom": 103, "band_gap_eV": 1.29, "gap_is_direct": true, "least_direct_gap_eV": 1.29, "density_g_per_cm3": 3.34, "volume_Å3_per_atom": 23.82, "magnetic_order": "antiferromagnetic", "kind_of_order_is_decided_in_this_method": true, "net_moment_μB_per_formula_unit": 0.0, "dimensions_of_bonding": 3, "is_polar": false, "nearest_neighbours_Å": {"Fe–Cl": 2.31, "Pd–Cl": 2.32}, "neighbours": {"Fe": "4 Cl (2 at 2.31 and 2 at 2.33 Å) [FeCl₄ tetrahedron, angles 101 to 121°]", "Pd": "6 Cl (2 at 2.32, 2 at 2.33 and 2 at 3.20 Å) [PdCl₄ square, angles 84 to 96°]", "Cl1": "1 Fe at 2.31 Å and 2 Pd at 2.33 and 3.20 Å", "Cl2": "2 Fe at 2.31 and 2.33 Å (112° apart)", "Cl3": "1 Pd at 2.32 Å and 1 Fe at 2.33 Å (Pd–Cl–Fe 123°)"}, "shortest_distances_of_other_pairs_Å": {"Fe–Fe": 3.85}, "lowest_mixture_of_other_formulas": [{"formula": "FeCl2", "space_group": "C2/m", "share_of_atoms": 0.667, "formation_energy_eV_per_atom": -1.217, "structure_is_from": "the Materials Project"}, {"formula": "PdCl2", "space_group": "P2_1/c", "share_of_atoms": 0.333, "formation_energy_eV_per_atom": -0.637, "structure_is_from": "the Materials Project"}], "energy_above_that_mixture_meV_per_atom": 103}, "structure": {"cell": {"a": 11.713, "b": 10.271, "c": 7.128, "beta": 90.35}, "sites": [["Fe", "8f", 0.1845, 0.0706, 0.299], ["Pd", "4e", 0, 0.4074, 0.25], ["Cl", "8f", 0.12, 0.4242, 0.6545], ["Cl", "8f", 0.1185, 0.0926, 0.6046], ["Cl", "8f", 0.1285, 0.2565, 0.134]], "relaxed_in": "r²SCAN+U+rVV10 (U = 2.5 eV on Fe)", "before_relaxation": {"source": "a calculated one from the Alexandria database", "space_group": "C2/c", "cell": {"a": 12.183, "b": 10.757, "c": 7.073, "beta": 92.11}, "sites": [["Fe", "8f", 0.1925, 0.079, 0.2945], ["Pd", "4e", 0, 0.4057, 0.25], ["Cl", "8f", 0.1249, 0.4281, 0.6733], ["Cl", "8f", 0.1266, 0.0773, 0.5976], ["Cl", "8f", 0.1315, 0.2535, 0.1563]]}}, "notes_on_the_results": {"notes": ["Through its 4 Cl, Fe shares corners with 2 Fe (Fe–Cl–Fe 112°) and 3 Pd. Through its 6 Cl, Pd shares edges with 2 Pd, and corners with 6 Fe.", "Occupations of the d shells' natural orbitals, out of 1 for each spin, with U = 2.5 eV on Fe: Fe, majority 1.00 × 3, 0.99 × 2 and minority 0.97, 0.11, 0.09, 0.06 × 2.", "The electrons with a U may settle in several states, and this is the lowest that a search found in this cell."]}, "run_times": {"relaxation_and_ground_state": ["The learned potential PET-OMat, first guess at the structure, which DFT may not use (18 atoms): 11 s on 4 vCPUs (AMD EPYC).", "r²SCAN+U+rVV10 single point, 15 runs (spin-polarised): from 12 s (36 atoms, 8 k-points, light settings) to 2.1 min (36 atoms, 48 k-points) on 16 vCPUs (Intel Xeon), summing to 7.8 min.", "r²SCAN+U+rVV10 single point, 4 runs (18 atoms, 16 k-points, light settings): from 16 s to 29 s (spin-polarised) on 4 vCPUs (Intel Xeon), summing to 1.7 min.", "r²SCAN+U+rVV10 search for the lowest filling of the orbitals, 2 runs (spin-polarised, light settings): 2.5 min (18 atoms, 9 k-points) and 4.7 min (36 atoms, 4 k-points) on 4 vCPUs (Intel Xeon).", "r²SCAN+U+rVV10 relaxation, 2 runs (spin-polarised): 46 s (36 atoms, 12 k-points, 4 steps) and 2.0 min (18 atoms, 48 k-points, 7 steps) on 16 vCPUs (Intel Xeon).", "r²SCAN+U+rVV10 single point with band energies, 2 runs (36 atoms, 48 k-points, spin-polarised): 2.1 min (bands at 26 k-points) and 3.3 min (bands at 55 k-points) on 16 vCPUs (Intel Xeon).", "Together these used 4.9 vCPU-hours."]}}